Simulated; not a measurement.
{"formula": "MnCoSb", "space_group": "F-43m", "property": "Bader charges", "method": {"name": "r²SCAN, with Bader's analysis of the density", "program": "our DFT code", "known_error": "In our tests on over 100 crystals, our DFT code's and VASP's mean charges of an element differed by 0.01 e in the median, and by about 0.3 e at most, in perchlorates, where our DFT code's match a calculation with all the electrons."}, "notes": ["A Bader charge is not an oxidation state: in a salt it's usually smaller, and in an alloy it also counts how the atoms share the space.", "Our own script averages the atoms' charges, and gives any maximum of the density on a bond between two like atoms of a non-metal or metalloid to those atoms.", "Electrons between the atoms, as in an electride, count as an atom's unless the density has a maximum there.", "The values leave out spin–orbit coupling.", "The remaining notes are on the crystal's structure and ground state.", "r²SCAN puts the magnetic metals Cr, Fe and Co too low in energy beside many of their compounds, so one that has been made can seem unstable, most of all where that element is among its competing phases.", "r²SCAN can give a metal moments that are too large, or that the real one lacks, and can choose the wrong order.", "r²SCAN's large moments on Mn made several metals' volumes over 5% too large in our tests."], "structure": {"cell": {"a": 5.845}, "sites": [["Mn", "4a", 0, 0, 0], ["Co", "4c", 0.25, 0.25, 0.25], ["Sb", "4b", 0.5, 0.5, 0.5]], "relaxed_in": "r²SCAN", "starting_structure": "a calculated one from the Materials Project"}, "values": {"mean_charges_e": {"Mn": 0.72, "Co": -0.55, "Sb": -0.18}, "mean_basin_volumes_Å3": {"Mn": 12.6, "Co": 14.2, "Sb": 23.2}}, "ground_state": {"method": "r²SCAN", "program": "our DFT code", "energy_above_hull_meV_per_atom": 48, "magnetic_order": "ferrimagnetic"}, "notes_on_the_results": {"notes": ["The remaining notes are on the crystal's structure and ground state.", "The crystal lies 48 meV per atom above another structure of this formula, one from the Materials Project in space group Fm-3m."]}, "run_times": {"this_property": ["Our DFT code, r²SCAN single point with Bader charges (3 atoms, 16×16×16 k-mesh, spin-polarised): 34 s on 4 vCPUs (AMD EPYC)."]}}